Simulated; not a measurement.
{"formula": "Tl2GeAs2Te6", "space_group": "P-3", "property": "electric field gradients and quadrupole couplings", "method": {"name": "r²SCAN+rVV10", "program": "dft", "known_error": "These runs use's own PAW data, which differ from the ground state's."}, "notes": ["The gradients are for atoms at rest. Vzz is the tensor's principal value of largest size. A coupling is the size of eQVzz/h, for the isotope's tabulated quadrupole moment Q (Stone, IAEA, INDC(NDS)-0833, 2021).", "Spin–orbit coupling is left out, which can move the gradients at and beside Tl and Te. In our tests it moved some heavy elements' by next to nothing, and Bi's in Bi₂Se₃ by over half.", "We haven't compared a gradient at Tl with measurement, so the known error doesn't cover it."], "caution": "Some of these results are doubtful; see the notes after them.", "structure": {"cell": {"a": 7.407, "c": 7.481}, "sites": [["Tl", "2d", "1/3", "2/3", 0.3889], ["Ge", "1a", 0, 0, 0], ["As", "2d", "1/3", "2/3", 0.9371], ["Te", "6g", 0.0896, 0.323, 0.7604]], "relaxed_in": "r²SCAN+rVV10", "starting_structure": "a guess, made by putting other elements into a structure that a learned potential had relaxed, and scaling its cell"}, "values": {"sites": {"Tl": {"Vzz_1e21_V_per_m2": 1.46, "asymmetry": 0.0}, "Ge": {"Vzz_1e21_V_per_m2": 0.04}, "As": {"Vzz_1e21_V_per_m2": -11.4, "asymmetry": 0.0, "Vzz_axis": "along c", "isotope": "75As", "quadrupole_coupling_size_MHz": 85.4, "highest_NQR_line_MHz": 42.7}, "Te": {"Vzz_1e21_V_per_m2": 49.8, "asymmetry": 0.94}}}, "ground_state": {"method": "r²SCAN+rVV10", "program": "dft", "energy_above_hull_meV_per_atom": 77, "magnetic_order": "none"}, "notes_on_the_results": {"notes": ["By Löwdin's projections in the DFT code, As's p orbital along the axis of Vzz holds 1.17 electrons, and the two across it 0.98 each on average. These counts move charge from anions to cations, so they compare only between sites with like neighbours, and to about 0.03 electron. In our tests an imbalance of under 0.2 electron followed the gradient poorly.", "At Tl, Ge and Te, a coarser mesh of k-points may change the gradient by up to a quarter, or by 0.04 × 10²¹ V/m² where it is small.", "At Ge the asymmetry comes out as 0.00, and 73Ge's coupling and highest NQR line as 0.179 and 0.03 MHz. Only Vzz is given as a value, and it shows only that the gradient is near zero, since in a metal so small a one may be mostly the k-mesh's noise.", "Where the asymmetry is near 1, Vzz's sign and axis say little.", "The remaining notes are on the crystal's structure and ground state.", "The ground state's bands, in r²SCAN+rVV10, touch or overlap only slightly, and that functional can close a real gap."]}, "run_times": {"this_property": ["r²SCAN+rVV10 single point with electric field gradients (11 atoms, 648 k-points): 54 s on 4 vCPUs (AMD EPYC).", "r²SCAN+rVV10 single point with electric field gradients on a coarser k-mesh as a check (11 atoms, 324 k-points): 55 s on 4 vCPUs (Intel Xeon).", "r²SCAN+rVV10 single point (11 atoms, 5×5×5 k-mesh): 39 s on 4 vCPUs (Intel Xeon).", "Together these used 9.9 vCPU-minutes."]}}